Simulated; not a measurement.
{"formula": "Na3PaI6Br2", "space_group": "C2/m", "property": "relaxed structure and formation energy", "method": {"name": "r²SCAN+rVV10", "program": "dft", "known_error": "On compounds of Pa to Cm in our tests, with or without rVV10, it missed over 50 measured formation enthalpies by 0.07 to 0.08 eV per atom and 147 volumes by 2.2% on average. Its competing phases and elements may have used any of our builds. Put on one zero, their energies agreed within 0.13 meV per atom in nine of ten, but about one magnetic run in fifty ended in another state."}, "notes": ["The values with spin–orbit coupling rest on a further run, with no atom moved. All the others leave it out. With Pa to Cm we haven't tested the coupling's effect on the formation energy against measurement, and it can differ much between functionals and between programs.", "The hull is built from a list of measured and predicted phases of these elements, in the same method. Most of those were relaxed by a learned potential and then loosely by DFT, which in a few left the potential's cell as it was.", "In our tests the cohesive energies of Th to Cm missed by up to 1 eV per atom.", "A label such as Na1 counts that element's sites, in the structure's order.", "Our list of phases has no other structure of this formula, so none was compared.", "Few compounds of Pa have been made, so a missing competing phase is likelier than usual.", "Protactinium has no stable isotope, so this crystal is radioactive.", "Where empty 5f levels set the gap, that in r²SCAN+rVV10 can be far narrower than a hybrid functional's, and we haven't tested it against measurement.", "With spin–orbit coupling a gap in r²SCAN+rVV10 is usually too narrow, so it needn't be nearer the real one than the gap without."], "values": {"formation_energy_eV_per_atom": -1.296, "energy_above_hull_meV_per_atom": 77, "cohesive_energy_eV_per_atom": 3.12, "band_gap_eV": 1.44, "gap_is_direct": true, "least_direct_gap_eV": 1.44, "density_g_per_cm3": 4.38, "volume_Å3_per_atom": 38.6, "magnetic_order": "none", "formation_energy_with_spin_orbit_eV_per_atom": -1.299, "band_gap_with_spin_orbit_eV": 1.22, "least_direct_gap_with_spin_orbit_eV": 1.22, "dimensions_of_bonding": 3, "is_polar": false, "nearest_neighbours_Å": {"Na–Br": 2.74, "Pa–I": 2.95}, "neighbours": {"Na1": "2 Br at 2.74 Å (180° apart) and 4 I at 3.54 Å [NaBr₂I₄ octahedron, uneven bonds, angles 74 to 106°]", "Na2": "2 Br at 2.79 Å (180° apart) and 4 I (2 at 3.20 and 2 at 3.29 Å) [NaBr₂I₄ octahedron, angles 82 to 98°]", "Pa": "6 I (4 at 2.95 and 2 at 2.96 Å) [PaI₆ octahedron]", "I1": "1 Pa at 2.96 Å and 2 Na at 3.20 Å", "I2": "1 Pa at 2.95 Å and 2 Na at 3.29 and 3.54 Å", "Br": "3 Na (1 at 2.74 and 2 at 2.79 Å)"}, "lowest_mixture_of_other_formulas": [{"formula": "NaPaI6", "space_group": "C2/c", "share_of_atoms": 0.667, "formation_energy_eV_per_atom": -1.159, "structure_is_by_analogy": true}, {"formula": "NaBr", "space_group": "Fm-3m", "share_of_atoms": 0.333, "formation_energy_eV_per_atom": -1.8, "structure_is_from": "the Materials Project"}], "energy_above_that_mixture_meV_per_atom": 77}, "structure": {"cell": {"a": 15.944, "b": 8.425, "c": 7.214, "beta": 107.06}, "sites": [["Na", "2a", 0, 0, 0], ["Na", "4f", 0.25, 0.25, 0.5], ["Pa", "2d", 0, 0.5, 0.5], ["I", "4i", 0.3861, 0, 0.7578], ["I", "8j", 0.107, 0.2518, 0.7479], ["Br", "4i", 0.1607, 0, 0.2732]], "relaxed_in": "r²SCAN+rVV10", "before_relaxation": {"source": "a calculated one from the Alexandria database", "space_group": "C2/m", "cell": {"a": 16.97, "b": 8.756, "c": 7.645, "beta": 111.64}, "sites": [["Na", "2a", 0, 0, 0], ["Na", "4f", 0.25, 0.25, 0.5], ["Pa", "2d", 0, 0.5, 0.5], ["I", "4i", 0.3968, 0, 0.7417], ["I", "8j", 0.1089, 0.2615, 0.7437], ["Br", "4i", 0.1581, 0, 0.2865]]}}, "notes_on_the_results": {"notes": ["DFT reaches this structure both by itself and after a learned potential has taken the relaxation's first steps. No distortion of lower symmetry was looked for, except any that an order of spins or orbitals brings, so the crystal may be unstable against one.", "Through its 4 I and 2 Br, Na1 shares corners with 8 Na (Na–Br/I–Na 129 to 142°) and 4 Pa. Through its 4 I and 2 Br, Na2 shares edges with 2 Na and 2 Pa, and corners with 4 Na (Na–Br/I–Na 129 to 142°). Through its 6 I, Pa shares edges with 4 Na, and corners with 4 Na.", "The formation energy is relative to bcc Na, tetragonal Pa, solid I₂ and solid Br₂.", "No moments survive from a start with parallel spins.", "The band gap is direct, at the zone-boundary point k = (1, 0, 0). The conduction bands are as low at the zone-boundary point k = (0, 0, 0.5), to within 0.01 eV. Here k is in the reciprocal axes of the conventional cell."]}, "run_times": {"relaxation_and_ground_state": ["The learned potential PET-MAD, first guess at the structure, which DFT may not use (12 atoms): 16 s on 4 vCPUs (AMD EPYC).", "r²SCAN+rVV10 single point, 3 runs (12 atoms): from 19 s (16 k-points) to 55 s (24 k-points, spin-polarised) on 4 vCPUs (Intel Xeon), summing to 2.1 min.", "r²SCAN+rVV10 relaxation, 4 runs (12 atoms): from 8 s (16 k-points, 5 steps) to 19 s (84 k-points, 2 steps) on 16 vCPUs (Intel Xeon), summing to 49 s.", "r²SCAN+rVV10 single point with band energies, 2 runs (12 atoms, 24 k-points): 14 s (bands at 64 k-points) and 14 s (bands at 27 k-points) on 16 vCPUs (Intel Xeon).", "r²SCAN+rVV10+SOC single point with band energies, 2 runs (12 atoms, 16 k-points): 17 s (with a search for the band edges over many further k-points) and 37 s (bands at 9 k-points) on 16 vCPUs.", "Together these used 44 vCPU-minutes."]}}